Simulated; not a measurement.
{"formula": "SbXeF7", "space_group": "P2_1/c", "property": "refractive index and optical absorption", "method": {"name": "r²SCAN+rVV10 by independent particles, moved to HSE06's gap, without excitons, local fields, phonons or spin–orbit coupling", "program": "dft", "known_error": "In our tests on three crystals of molecules or rare-gas atoms the refractive index was 6 to 9% too high, partly because their relaxed cells are denser than the measured ones."}, "notes": ["If p, d or f levels of Sb and Xe form a band edge, spin–orbit coupling mixes them, which can brighten a weak or forbidden transition, though not one that parity forbids.", "The onsets rest on HSE06's gap, which is too narrow in such crystals, and leave out excitons, which lower a real edge and so take back much of that error, or reverse it. In our two tests, that gap lay 0.3 and 0.4 eV above the measured edge of absorption.", "The remaining notes are on the crystal's structure and ground state.", "In a crystal of molecules, the gap in r²SCAN+rVV10 was typically 35 to 45% narrower than by G₀W₀ in our tests.", "With spin–orbit coupling a gap in r²SCAN+rVV10 is usually too narrow, so it needn't be nearer the real one than the gap without."], "caution": "Some of these results are doubtful; see the notes after them.", "structure": {"cell": {"a": 5.123, "b": 11.201, "c": 10.611, "beta": 96.4}, "sites": [["Sb", "4e", 0.0913, 0.0078, 0.2627], ["Xe", "4e", 0.465, 0.7313, 0.9759], ["F", "4e", 0.0188, 0.6324, 0.1365], ["F", "4e", 0.0864, 0.5684, 0.3873], ["F", "4e", 0.189, 0.0875, 0.6962], ["F", "4e", 0.2299, 0.6258, 0.6864], ["F", "4e", 0.2877, 0.5515, 0.9253], ["F", "4e", 0.3748, 0.1191, 0.9762], ["F", "4e", 0.3961, 0.0971, 0.2433]], "relaxed_in": "r²SCAN+rVV10", "starting_structure": "a measured one from the Crystallography Open Database"}, "values": {"refractive_index_at_long_wavelengths": 1.54, "electronic_permittivity": 2.38, "refractive_index_at_589_nm": 1.56, "refractive_index_at_589_nm_by_polarisation": {"at 25° from c": 1.47, "at 32° from a": 1.53, "along b": 1.68}, "birefringence_at_long_wavelengths": 0.198, "birefringence_at_589_nm": 0.215, "abbe_number": 43, "onset_of_direct_absorption_at_1_per_μm_eV": 4.92, "onset_above_band_gap_eV": 0.23, "onset_of_direct_absorption_at_10_per_μm_eV": 5.94, "direct_absorption_at_589_nm_per_μm": 0, "efficiency_of_an_ideal_solar_cell_0.5_μm_thick_by_direct_absorption_percent": 0.0}, "ground_state": {"method": "r²SCAN+rVV10", "program": "dft", "energy_above_hull_meV_per_atom": 0, "magnetic_order": "none"}, "notes_on_the_results": {"notes": ["Every transition is moved up by 1.27 eV, which makes the least direct gap 4.69 eV, as in HSE06. That is also its band gap.", "The transition across r²SCAN+rVV10's least direct gap, at Γ, is forbidden or nearly so: its Kane energy 2|p|²/m is under 0.01 eV. The first transition at that point whose mean Kane energy is 1 eV or more lies 1.79 eV higher.", "The polarisations' onsets lie close together: their spread, from where one reaches 1 per μm to where all do, is 0.07 eV.", "Up to 12 eV, the mean ε₂, smoothed by 0.1 eV, has 6 peaks, of which the lowest in energy and the most prominent are 0.18 at 5.1 eV, 3.0 at 7.5 eV, 1.7 at 9.1 eV and 2.4 at 11.6 eV.", "Spin–orbit coupling, which is left out, narrows the least direct gap by 0.22 eV, and may move the onsets by as much.", "The remaining notes are on the crystal's structure and ground state.", "The ground state's band edges weren't searched for again with spin–orbit coupling, so its gap with that may be too wide."]}, "run_times": {"this_property": ["HSE06 single point with band energies (36 atoms, 12 k-points, bands at 6 k-points): 32 s on 32 vCPUs (Intel Xeon).", "r²SCAN+rVV10 single point with independent-particle optics (36 atoms, 36 k-points, 18-point k-mesh for the optics, 266 bands, k·p interpolation between the k-points): 66 s on 16 vCPUs (Intel Xeon).", "r²SCAN+rVV10 single point with independent-particle optics (36 atoms, 36 k-points, 1 k-point for the optics, 61 empty bands): 57 s on 16 vCPUs (Intel Xeon).", "Together these used 50 vCPU-minutes."]}}